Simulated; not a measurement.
{"formula": "ZnN2H4Te", "space_group": "P2_1", "property": "spin–orbit splittings at the band edges", "method": {"name": "r²SCAN with spin–orbit coupling", "program": "dft", "known_error": "In our tests on 11 semiconductors with no atom heavier than tellurium, r²SCAN's split-off energies were typically 5% under the measured ones (in Carrier and Wei, arXiv:cond-mat/0403409), while its gaps are usually too narrow, and its spin splittings have had only one test against measurement (Sakano et al., arXiv:1205.3005)."}, "notes": ["The bands, and so the gap, were made self-consistent with spin–orbit coupling, with no atom moved.", "Coordinates of k are in the reciprocal axes of the conventional cell.", "The remaining notes are on the crystal's structure and ground state.", "The gap in r²SCAN+rVV10 is typically 20 to 30% too narrow, by our tests."], "values": {"r²SCAN_gap_without_the_coupling_eV": 2.88, "r²SCAN_gap_with_the_coupling_eV": 2.79, "valence_top_at": "near k = (0, 0, 0.08)", "conduction_bottom_at": "near k = (0.02, 0, −0.1)", "valence_spin_splitting_meV": 6, "valence_spin_splitting_coefficient_α_eV_Å": 0.07, "conduction_spin_splitting_meV": 16, "conduction_spin_splitting_coefficient_α_eV_Å": 0.14}, "structure": {"cell": {"a": 4.188, "b": 6.849, "c": 7.224, "beta": 99.5}, "sites": [["Zn", "2a", 0.2317, 0, 0.4484], ["N", "2a", 0.165, 0.8788, 0.1809], ["N", "2a", 0.3928, 0.9531, 0.0681], ["H", "2a", 0.0718, 0.3983, 0.8819], ["H", "2a", 0.203, 0.7319, 0.1967], ["H", "2a", 0.2943, 0.9363, 0.9297], ["H", "2a", 0.4053, 0.1002, 0.0921], ["Te", "2a", 0.2148, 0.3742, 0.3699]], "relaxed_in": "r²SCAN+rVV10", "starting_structure": "a measured one from the Crystallography Open Database"}, "ground_state": {"method": "r²SCAN+rVV10", "program": "dft", "energy_above_hull_meV_per_atom": 134, "magnetic_order": "none"}, "notes_on_the_results": {"notes": ["Without the coupling, neither edge is a threefold level that lies clear of the other bands, so no split-off energy is given.", "Spins at the valence edge: the band's two branches lie 5.9 meV apart. The edge lies 0.073 Å⁻¹ from Γ, where time reversal makes them meet, and 2.5 meV higher than the band there. Near Γ they part by 2αk, with a linear coefficient α of 0.07 eV Å roughly along [3 0 −1], under 0.05 along [1 0 1], and next to nothing at right angles to both. The spins point towards the point or away from it, in a radial pattern, one way where k lies roughly along [1 0 −1] and the other way where it lies across that. Their component along any one axis makes up at most 78% of their squared length, with each direction of k weighted by its splitting squared. But the spin–orbit field that splits the branches keeps less to one axis than the spins do, since they follow it more fully along some axes than along others. The field's share, which is the largest α² over the sum of α² along α's three principal axes, is 73%, and counts as the overall share. Rashba's pattern makes up 8% of the spins' squared length, with the same weights.", "Spins at the conduction edge: the band's two branches lie 16 meV apart. The edge lies 0.092 Å⁻¹ from Γ, where time reversal makes them meet, and 9.1 meV lower than the band there. Near Γ they part by 2αk, with a linear coefficient α of 0.14 eV Å roughly along [3 0 −1], 0.08 roughly along [1 0 1], and next to nothing at right angles to both. The spins turn the opposite way to k as k goes round the point, in Dresselhaus's pattern. Their component along any one axis makes up at most 72% of their squared length, with each direction of k weighted by its splitting squared. Rashba's pattern makes up 2% of the spins' squared length, with the same weights."]}, "run_times": {"this_property": ["r²SCAN single point (16 atoms, 54 k-points): 15 s on 4 vCPUs (AMD EPYC).", "r²SCAN single point (16 atoms, 200 k-points): 11 s on 16 vCPUs (AMD EPYC).", "r²SCAN single point with band energies (16 atoms, 54 k-points, bands at 120 k-points): 12 s on 16 vCPUs (AMD EPYC).", "r²SCAN single point with band energies (16 atoms, 54 k-points, bands at 24 k-points): 15 s on 4 vCPUs (AMD EPYC).", "r²SCAN+SOC single point with band energies (16 atoms, 54 k-points, with a search for the band edges over many further k-points): 29 s on 16 vCPUs (AMD EPYC).", "Together these used 16 vCPU-minutes."]}}